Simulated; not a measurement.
{"formula": "Tl2CoI4", "space_group": "P2_1/m", "property": "orbital make-up of the electronic states", "method": {"name": "r²SCAN+U+rVV10 (U = 2.3 eV on Co), with Löwdin's projections of the states", "program": "our DFT code", "known_error": "In our tests on eleven compounds of Cr to Ni, VASP's U, which acts on other orbitals than our DFT code's, gave the d states 1 to 9 points more of the valence edge, in one made the lowest empty state another band's, and moved the d states' centre up by up to 0.4 eV and the anion's p down by up to 0.6 in the five where those were compared, while another choice of orbitals often changes a share by 10 to 60% of itself."}, "notes": ["Our DFT code projects the states on free atoms' orbitals, made orthogonal by Löwdin's method, and our own script averages over energy, so counts and shares are approximate.", "A shell's centre is the mean energy of the middle 80% of its filled states, over all its element's atoms, and its marks are the means around their 10% and 90% points. Its count includes its share of the bonds, so a formally empty shell has one too.", "Energies are from the valence-band top, and states are counted down to −12 eV, or −17 for Tl 6s, Tl 6p and I 5p. A shell may have gaps between its marks, so its centre is a mean and needn't be a level. Weight in a distant band can pull a mark far out, and the centre too.", "The U lowers the filled states of the shell that it acts on and raises the empty ones, so these figures depend on its size.", "The shares of the highest filled and the lowest empty state are means over any states that are degenerate with them. Those within 0.3 eV can differ, since a flatter band nearby can outweigh that state.", "The rest of the states lies in shells that aren't named, such as most elements' outer s, or in no orbital, as between the atoms. Most metals' empty p shells aren't projected on, so their neighbours' counts and shares take in part of that weight.", "These states are calculated without spin–orbit coupling, which would split I 5p and Tl 6p.", "The remaining notes are on the crystal's structure and ground state.", "In our tests on five chlorides and bromides, the gap in r²SCAN with a U was up to 1.5 eV too narrow.", "With spin–orbit coupling a gap in r²SCAN+U+rVV10 is usually too narrow, so it needn't be nearer the real one than the gap without.", "r²SCAN+U+rVV10 can choose the wrong magnetic order, or give one to a crystal that really has none."], "caution": "The crystal's structure or ground state is in some doubt; see the notes after the results.", "structure": {"cell": {"a": 7.629, "b": 7.875, "c": 9.473, "beta": 108.18}, "sites": [["Tl", "2e", 0.2248, 0.25, 0.0511], ["Tl", "2e", 0.2576, 0.25, 0.5709], ["Co", "2e", 0.7865, 0.25, 0.2036], ["I", "2e", 0.5816, 0.25, 0.3775], ["I", "2e", 0.603, 0.25, 0.9209], ["I", "4f", 0.0137, 0.5054, 0.2672]], "relaxed_in": "r²SCAN+U+rVV10 (U = 2.3 eV on Co)", "starting_structure": "a calculated one from the Materials Project"}, "values": {"filled_shells": {"Tl 6s": {"electrons_per_atom": 2.0, "centre_eV": -3.98, "lower_mark_eV": -5.1, "upper_mark_eV": -0.7}, "Tl 6p": {"electrons_per_atom": 0.9, "centre_eV": null, "lower_mark_eV": null, "upper_mark_eV": -0.9}, "Co 3d": {"electrons_per_atom": 7.4, "centre_eV": -3.74, "lower_mark_eV": -5.2, "upper_mark_eV": -1.3}, "I 5p": {"electrons_per_atom": 5.3, "centre_eV": -1.49, "lower_mark_eV": -3.6, "upper_mark_eV": -0.4}}, "shares_within_0.3_eV_of_the_valence_band_top_percent": {"I 5p": 77, "Tl 6s": 14, "Co 3d": 6, "Tl 6p": 2, "the rest": 1}, "shares_within_0.3_eV_of_the_conduction_band_bottom_percent": {"Co 3d": 80, "I 5p": 12, "Tl 6p": 4, "the rest": 5}, "shares_of_the_highest_filled_state_percent": {"I 5p": 78, "Tl 6s": 15, "Co 3d": 6, "Tl 6p": 1, "the rest": 1}, "shares_of_the_lowest_empty_state_percent": {"Co 3d": 79, "I 5p": 8, "Tl 6p": 8, "the rest": 5}}, "ground_state": {"method": "r²SCAN+U+rVV10", "program": "our DFT code", "energy_above_hull_meV_per_atom": 0, "magnetic_order": "antiferromagnetic"}, "notes_on_the_results": {"notes": ["Part of Tl 6p lies far down, among the s bands, which pull its lower mark down to −12.0 eV, and can pull its centre too, which comes out at −3.51 eV, so neither is given as a value.", "The remaining notes are on the crystal's structure and ground state.", "The electrons with a U may settle in several states, and this is the lowest that a search found in this cell.", "The ground state's band edges weren't searched for again with spin–orbit coupling, so its gap with that may be too wide."]}, "run_times": {"this_property": ["Our DFT code, r²SCAN+U+rVV10 single point with density of states (28 atoms, 3×3×3 k-mesh, 6×6×6 k-mesh for the density of states, spin-polarised): 12 min on 16 vCPUs (Intel Xeon)."]}}